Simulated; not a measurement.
{"fragment": "SiFCH3", "formula": "SiCH3F", "face": "IrSi(011)", "about": "Part of a network of reactions for the thermal atomic layer deposition of IrSi on itself. The slab was cut from the crystal at rev-vdW-DF2's lattice (a = 5.556, b = 3.295, c = 6.265 Å), and is 7.4 Å thick, with its lowest 50% of atoms held and Si outermost. In rev-vdW-DF2 it had the lowest surface energy, by only 1 to 3%, of 38 endings of 9 low-index faces that aren't polar, each in its smallest cell, at chemical potentials midway between those of the film's equilibria with its two neighbouring solids. In rev-vdW-DF2's tests of this slab with Cl, CO and an adatom, a finer k-mesh than the energies' moved an energy of adsorption by up to 0.03 eV (1.6%), and more held layers by 0.07 eV (4.1%), where the percentages are of those energies' mean size.", "method": "Plane-wave PAW DFT. rev-vdW-DF2 made the structures and vibrations, from starts that learned potentials proposed, and r²SCAN+rVV10, optB88-vdW and RPBE are single points on those structures. optB88-vdW is close kin to rev-vdW-DF2, so their agreement shows little, and RPBE has no dispersion, so it binds large fragments too weakly. A star marks what is adsorbed. Each fragment is alone in its cell on a clean face, where a film that grows is crowded and rough. Energies are electronic, with no zero-point energy unless they say so. The slab is Ir48Si48, with its lowest 48 atoms held, in a cell of 1.57 nm² by 25 Å, with a dipole correction. Its k-mesh is 2×2 shifted for structures and 2×2 shifted for energies, which are extrapolated from a Gaussian smearing of 0.2 eV. Each energy had a search for lower electronic states. rev-vdW-DF2's also tested for a magnet, and the other methods have spin only where it found one. Free molecules and solids were relaxed in rev-vdW-DF2 too, in cells and meshes of their own, and each method has one cutoff for them and the slab. Atoms count as bonded within 1.22 times the sum of their covalent radii plus 0.1 Å, and hollows of different stacking aren't told apart. Wavenumbers are with the slab held still, so by the reduced mass the stretch of a bond to one of its atoms is too low, by up to about half where that atom is much the lighter.", "search": "The learned potential PET-MAD relaxed 112 starts, which were made by docking it at random sites. It then tried 64 changes to the lowest. Another learned potential relaxed 144 more starts. DFT relaxed 2 of the proposed structures.", "known_errors": ["Against 9 binding energies of H, O and small molecules on Ru, Rh and Ir, derived from measurements, the mean absolute error was 0.33 eV (29% of the mean size) in rev-vdW-DF2, 0.49 (43%) in r²SCAN+rVV10, 0.33 (29%) in optB88-vdW and 0.29 (25%) in RPBE. In rev-vdW-DF2, all of them were too strong. RPBE's error is mostly that of NH₃ and two alkanes, which it binds too weakly or not at all. In rev-vdW-DF2, 7 differences between them of over 0.2 eV (0.61 on average) were 25% off, and 100% had the right sign. So rev-vdW-DF2 missed our pass mark (0.2 eV and 25%, with differences under 50% off and 85% right in sign). Trends between faces are barely tested. No measured case had a halogen, a precursor or a large ligand, or was on Mo or a compound.", "A random 75 early fragments were searched again, about three times as hard and from another seed. In rev-vdW-DF2 that found a state over 0.1 eV lower (3% of a mean formation energy) in 6 of them, by at most 0.8 eV. The larger ones among them had had about 50 to 65 starts on PET-MAD, where later ones have 112."], "first_starts_that_became_something_else_on_PET-MAD": {"SiCH3* + F*": 4}, "formation_energy_eV": {"reaction": "CH4(g) + SiH4(g) + HF(g) → SiFCH3* + 3 H2(g)", "rev-vdW-DF2": -2.55, "r²SCAN+rVV10": -2.82, "optB88-vdW": -2.51, "RPBE": -1.71, "range": "1.11 eV, 46% of their mean size (0.31 eV without RPBE)", "signs": "agree"}, "in_rev-vdW-DF2": {"bonded": "Si to 2 Ir", "bonds_to_the_slab_Å": {"Si5–Ir(s)": [2.34, 2.37]}, "own_bonds_Å": {"C1–H2": 1.1, "C1–H3": 1.1, "C1–H4": 1.1, "C1–Si5": 1.87, "Si5–F6": 1.62}, "bader_charge_e": 0.8, "bader_charges_e": {"C1": -0.73, "H2": 0.03, "H3": 0.03, "H4": 0.03, "Si5": 2.31, "F6": -0.87}, "work_function_eV": {"clean": 4.95, "with_it": 4.83}, "d_band_centre_of_the_bonded_atoms_when_clean_eV": -2.11, "largest_move_of_a_slab_atom_Å": 0.27, "wavenumbers_cm-1": "58 103 121 179 188 208 277 344 695 728 761 822 1221 1390 1396 2933 3012 3021", "structure_Å": "C1 0.00 0.00 2.69; H2 -0.49 -0.86 2.21; H3 0.84 -0.35 3.31; H4 -0.72 0.51 3.34; Si5 0.60 1.20 1.38; F6 1.18 2.45 2.25; Ir(s) 1.79 0.69 -0.57; Ir(s) -0.82 1.72 -0.44"}, "run_times": ["a search for a fragment's poses with the learned potential PET-MAD (102 atoms): 498 s on 16 vCPUs (AMD EPYC).", "relaxations with a learned potential, and not DFT (102 atoms): 20 s on one shared H100.", "rev-vdW-DF2 relaxation of a slab, 3 runs (96 to 102 atoms): 55 to 348 s each on 16 vCPUs (AMD EPYC, Intel Xeon).", "rev-vdW-DF2 single point on a slab, with a search for lower electronic states, 3 runs (96 to 102 atoms): 29 to 1,041 s each on 16 vCPUs (AMD EPYC, Intel Xeon).", "r²SCAN+rVV10 single point on a slab, with a search for lower electronic states, 2 runs (96 to 102 atoms): 116 to 167 s each on 16 vCPUs (AMD EPYC).", "optB88-vdW single point on a slab, with a search for lower electronic states, 2 runs (96 to 102 atoms): 31 to 89 s each on 16 vCPUs (AMD EPYC, Intel Xeon).", "RPBE single point on a slab, with a search for lower electronic states, 2 runs (96 to 102 atoms): 21 to 40 s each on 16 vCPUs (AMD EPYC).", "rev-vdW-DF2 force constants of an adsorbate by finite differences in the DFT code (102 atoms): 592 s on 16 vCPUs (AMD EPYC)."]}